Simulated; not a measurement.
{"formula": "MgCo3FeO8", "space_group": "C2/m", "property": "Bader charges", "method": {"name": "r²SCAN+U (U = 2.3 eV on Co and 2.5 eV on Fe), with Bader's analysis of the density", "program": "our DFT code", "known_error": "In our tests on over 100 crystals, our DFT code's and VASP's mean charges of an element differed by 0.01 e in the median, and by about 0.3 e at most, in perchlorates, where our DFT code's match a calculation with all the electrons."}, "notes": ["Sites are numbered by element in the order of the structure's list, and are given only where an element's atoms differ by 0.05 e or more.", "A Bader charge is not an oxidation state: in a salt it's usually smaller, and in an alloy it also counts how the atoms share the space.", "Our own script averages the atoms' charges, and gives any maximum of the density on a bond between two like atoms of a non-metal or metalloid to those atoms.", "The remaining notes are on the crystal's structure and ground state.", "In our tests on oxides, the gap in r²SCAN with a U missed measured ones by 0.5 eV on average, and was about as often too wide as too narrow.", "r²SCAN+U can choose the wrong magnetic order, or give one to a crystal that really has none."], "structure": {"cell": {"a": 9.888, "b": 5.68, "c": 5.836, "beta": 123.64}, "sites": [["Mg", "2a", 0, 0, 0], ["Co", "2c", 0, 0, 0.5], ["Co", "4f", 0.25, 0.25, 0.5], ["Fe", "2d", 0, 0.5, 0.5], ["O", "4i", 0.2313, 0, 0.6907], ["O", "4i", 0.2541, 0, 0.2892], ["O", "8j", 0.0221, 0.2378, 0.2922]], "relaxed_in": "r²SCAN+U (U = 2.3 eV on Co and 2.5 eV on Fe)", "starting_structure": "a calculated one from the Materials Project"}, "values": {"mean_charges_e": {"Mg": 1.77, "Co": 1.59, "Fe": 1.97, "O": -1.06}, "charges_of_unlike_sites_e": {"Co1": 1.48, "Co2": 1.65, "O1": -0.89, "O2": -1.1, "O3": -1.13}, "mean_basin_volumes_Å3": {"Mg": 4.8, "Co": 6.9, "Fe": 7.5, "O": 12.9}}, "ground_state": {"method": "r²SCAN+U", "program": "our DFT code", "energy_above_hull_meV_per_atom": 100, "magnetic_order": "ferrimagnetic"}, "notes_on_the_results": {"notes": ["The remaining notes are on the crystal's structure and ground state.", "The crystal's structure is within 0.1 Å of space group R-3m."]}, "run_times": {"this_property": ["Our DFT code, r²SCAN+U single point with Bader charges (13 atoms, 7×7×7 k-mesh, spin-polarised): 85 s on 16 vCPUs (AMD EPYC)."]}}